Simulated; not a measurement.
{"material": "amorphous Ca₀.₆Hf₀.₄O₁.₄ on 4H-SiC", "family": "amorphous insulators on GaN and silicon carbide", "design": {"channel": "4H-SiC", "host": "Ca", "guest": "Hf", "share": 0.4, "nitrogen": 0}, "what": "band alignment of amorphous Ca₀.₆Hf₀.₄O₁.₄ on 4H-SiC(0001)", "method": "The line-up is the mean of 10 stacks in r²SCAN, and the insulator's edges are the median of 6 vibrating cells in dielectric-dependent PBE0. All were quenched with the learned potential PET-MAD. The channel's edges are HSE06's, with spin–orbit coupling. The code is our DFT code, but for the channel's lattice and spin–orbit shift and the permittivity, which are VASP's. The interfaces are abrupt, with no interlayer. A stack has a gap if r²SCAN gives it over 0.3 eV at its one k-point. The others are averaged in, and the barriers are unsound if they are the majority. The optical permittivity is from r²SCAN in VASP.", "check_against_measurements": {"summary": "Barriers for holes were compared with 18 photoemission values from three groups, mostly of simple oxides on GaN. A change of insulator within one group's values was 0.63 eV off, against 1.03 eV for predicting no change, but among the metal oxides alone it was hardly better than predicting no change. Barriers for electrons failed the same check (1.6 eV off, no better than no change), and oxynitrides, the interface's own dipole and the other properties are unchecked.", "properties": {"barrier for holes": {"bar": "missed, with an error in a change of 0.63 eV, where 0.5 was allowed and predicting no change gives 1.03", "least_change_taken_as_resolved": "0.65 eV"}}, "failed": {"barrier for electrons": "an error in a change of 1.63 eV, against a bar of 0.50 and 1.60 for predicting no change"}}, "known_limit": "Against 12 measured cases on GaN and SiC, ten of this method's conduction edges were within about 0.8 eV, as often high as low. MgO's was about 3 eV too low, and that of an oxide of Al and Ti 1.5 eV too high. So a change in the barrier for electrons between insulators was no better than predicting none.", "caveats": ["By our own rule, a cell is partly crystallised if its cations' strongest Bragg peak is over half a perfect crystal's. Glassy ones have 0.15 to 0.4 of it, and some lie between.", "The hybrid's gaps of these glasses can miss those of real films by about 2 eV either way. Silica's is 9.9 eV against a measured 8.9 (Afanas'ev and Stesmans, 2000), and MgO's barriers on GaN are 2.3 eV for holes and 0.1 for electrons, against a measured 1.2 and 2.8 (Supardan and colleagues, 2019)."], "percent_of_stacks_with_a_gap": 100.0, "channel_gap_ev": 3.137, "values": {"electron_barrier_ev": 0.109, "hole_barrier_ev": 2.71, "insulator_gap_ev": 5.956, "density_g_cm3": 5.374, "optical_permittivity": 3.384}, "standard_errors_of_sampling": {"electron_barrier_ev": 0.23, "hole_barrier_ev": 0.224, "insulator_gap_ev": 0.067, "density_g_cm3": 0.078, "optical_permittivity": 0.05}, "partly_crystallised_but_counted_with_the_rest": {"stacks": "0 of 10", "cells_of_the_glass": "0 of 6"}, "definitions": "The barrier for holes is the channel's valence edge less the insulator's, and that for electrons is the insulator's conduction edge less the channel's. By our own rule, the glass's valence edge passes over one filled level for every 20 anions, which in oxides usually puts it 0.2 to 0.7 eV under the highest, and with nitrogen can put it further. Its conduction edge passes over up to as many empty levels that are spread over fewer than ten atoms.", "run_times": ["r²SCAN and HSE06 on the channel's crystal in our DFT code (8 atoms): 8 s on 16 vCPUs (Intel Xeon).", "melt, quench and vibrations of the glass with PET-MAD, 6 runs (108 atoms): 1,564 to 2,542 s each on 4 vCPUs (AMD EPYC).", "r²SCAN relaxation of the glass in our DFT code, 6 runs (108 atoms): 190 to 633 s each on 16 vCPUs (AMD EPYC, Intel Xeon).", "levels of the glass in our DFT code, once with HSE06 and twice with dielectric-dependent PBE0, 6 runs (108 atoms): 453 to 905 s each on 16 vCPUs (AMD EPYC, Intel Xeon).", "melt and quench of the insulator on the channel with PET-MAD, 10 runs (276 atoms): 727 to 1,948 s each on 16 vCPUs (AMD EPYC, Intel Xeon).", "r²SCAN relaxation of the stack in our DFT code, 10 runs (372 atoms): 219 to 561 s each on 16 vCPUs (AMD EPYC, Intel Xeon)."]}